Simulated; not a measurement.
{"material": "amorphous Zr₇₀Si₃₀ oxide", "family": "amorphous high-κ oxides", "design": {"base": "Zr", "second": "Si", "second_percent": 30, "third": null, "third_percent": 0, "fourth": null, "fourth_percent": 0, "nitrogen": 0}, "nominal_atomic_percent": {"O": 66.67, "Si": 10.0, "Zr": 23.33}, "method": "One cell of this glass, which learned potentials quenched from the melt and DFT then relaxed. One cell's values scatter about the glass's. Springs kept the hot anions from pairing. So fast a quench leaves more disorder than a real glass has, and the composition may really crystallise or unmix. VASP then calculated the cells in r²SCAN+rVV10 at one k-point, without spin. A cell counts as relaxed if no force is over 0.15 eV/Å. A learned potential proposes how the ions follow a strain or a field, and directions in which it slides are pinned. That can leave one cell's modulus a fifth too high. The moduli are Voigt's averages, an upper bound. Neighbours are counted within 1.32 times the cation's usual distance to its three nearest anions, and their means are over the cations. The mean bond length averages each kind of bond's median. The formation energy is from the elements' crystals and molecules, whose runs had their own cutoff and k-meshes, with no correction. The electrons' responses are plain r²SCAN's. The spectrum is of independent electrons on a finer mesh, with the empty bands raised by HSE06's shift. Tauc's line is fitted where α is 30,000 to 200,000 per cm, and no gap is given where it ends well below the cells' lowest transitions. The index is at 633 nm, from ε∞ in a finite field, with that spectrum's dispersion.", "check_against_measurements": {"summary": "Against measurements on dense films and bulk glasses of oxides and oxynitrides, this method's mean error, and its root-mean-square error in a change, were: density 1% low and 5% (45 cases); Young's modulus 18% low and 21% (29 cases); index 1% high and 3% (34 cases); dielectric constant κ 3% low and 37% (76 cases); Tauc gap 13% low and 23% (31 cases, and 1 with no value). Over amorphous materials of all sorts, they were 1% high and 2% for 50 bond lengths, and 1% high and 13% for 53 coordination numbers. No formation energy or thermal conductivity was compared.", "properties": {"density": {"bar": "met", "least_change_taken_as_resolved": "12%"}, "Young's modulus": {"bar": "missed, with an error in a change of 21% (23% among films), against a bar of 11% and 64% for predicting no change", "least_change_taken_as_resolved": "26%"}, "refractive index": {"bar": "missed, with an error in a change of 4.1% among films, against a bar of 3.5% and 19% for predicting no change", "least_change_taken_as_resolved": "7%"}, "dielectric constant κ": {"bar": "missed, with an error in a change of 37% (45% among films), against a bar of 15% and 90% for predicting no change", "least_change_taken_as_resolved": "57%"}, "Tauc gap": {"bar": "missed, with an error in a change of 23%, against a bar of 9% and 39% for predicting no change", "least_change_taken_as_resolved": "26%"}, "mean bond length": {"bar": "missed, with an error in a change of 2.7% among films, against a bar of 2% and 22% for predicting no change", "least_change_taken_as_resolved": "4%"}, "mean coordination number": {"bar": "missed, with an error in a change of 13% (15% among films), against a bar of 10% and 69% for predicting no change", "least_change_taken_as_resolved": "17%"}}}, "known_limit": "In the comparison with measurements, five of nine films with much La or Zr had a calculated κ of 1.6 to 1.8 times the measured one, though two of LaLuO₃ had a third too little. So a rise in κ that comes from adding either may not be real.", "atoms_in_the_cell": {"O": 66, "Si": 10, "Zr": 23}, "density_g_per_cm3": 4.377, "youngs_modulus_gpa": 98.229, "mean_coordination": 5.455, "mean_bond_length_angstrom": 2.009, "formation_energy_ev_per_atom": -3.401, "static_dielectric_constant": 15.057, "refractive_index": 1.956, "tauc_gap_ev": 5.23, "bulk_modulus_gpa": 81.75, "shear_modulus_gpa": 37.788, "electronic_dielectric_constant": 3.718, "hse06_gap_between_levels_at_gamma_ev": 5.245, "failures": [], "structure_from_the_learned_potential": {"cubic_cell_side_angstrom": 10.957, "positions_angstrom": {"O": [[1.996, 8.982, 2.703], [3.507, 4.139, 8.9], [7.987, 2.3, 9.32], [9.499, 9.916, 7.562], [1.835, 0.651, 2.466], [1.899, 5.172, 4.776], [0.691, 8.891, 6.796], [5.59, 6.309, 9.599], [10.498, 7.78, 9.345], [6.748, 0.118, 8.595], [0.579, 1.496, 4.921], [1.458, 5.11, 1.78], [0.778, 7.723, 0.474], [7.978, 4.755, 10.636], [10.513, 3.675, 1.257], [7.424, 1.903, 1.344], [3.279, 2.709, 4.414], [2.387, 2.676, 10.778], [5.333, 8.905, 2.049], [4.665, 4.974, 6.005], [8.693, 3.64, 6.685], [7.901, 7.157, 10.745], [1.26, 5.747, 9.818], [5.455, 9.143, 10.102], [4.738, 9.631, 6.339], [2.717, 8.368, 5.148], [8.464, 10.211, 1.749], [6.818, 9.748, 4.023], [5.13, 0.536, 1.031], [6.298, 1.305, 3.665], [9.335, 5.751, 8.044], [3.577, 10.404, 8.449], [6.272, 4.292, 8.155], [10.039, 1.318, 2.602], [4.619, 1.797, 9.597], [9.665, 1.023, 0.022], [2.197, 0.098, 6.346], [10.944, 10.069, 1.304], [4.901, 4.054, 2.71], [8.783, 9.673, 10.153], [3.524, 6.991, 0.511], [8.987, 1.598, 4.962], [10.317, 3.627, 3.997], [10.256, 1.418, 7.75], [6.469, 6.183, 1.585], [7.172, 9.803, 6.354], [6.14, 7.604, 4.992], [0.896, 4.24, 7.039], [4.558, 1.36, 6.838], [0.104, 6.604, 6.011], [6.928, 1.799, 6.402], [10.442, 3.493, 9.803], [7.282, 3.698, 4.542], [10.792, 9.997, 4.591], [3.757, 6.727, 3.331], [0.383, 6.92, 3.232], [2.146, 8.208, 9.075], [8.833, 8.017, 5.377], [8.236, 4.392, 2.02], [2.382, 1.804, 8.312], [4.202, 10.681, 4.111], [2.512, 10.188, 0.358], [4.596, 7.645, 7.743], [9.341, 6.527, 1.585], [2.502, 6.357, 7.118], [7.578, 7.704, 7.959]], "Si": [[3.229, 2.668, 9.418], [1.617, 10.219, 1.692], [7.988, 2.745, 5.593], [7.372, 8.656, 5.164], [1.364, 5.561, 6.245], [3.219, 0.703, 7.469], [7.933, 5.814, 1.021], [9.73, 0.223, 1.453], [10.28, 2.019, 4.049], [1.075, 7.346, 9.85]], "Zr": [[4.596, 8.512, 4.009], [4.405, 5.587, 7.875], [6.609, 3.209, 2.764], [9.688, 7.683, 7.309], [8.822, 2.955, 0.304], [4.228, 10.689, 10.506], [6.532, 10.828, 2.218], [2.56, 0.986, 4.275], [3.81, 4.694, 4.287], [2.877, 8.608, 7.211], [10.494, 5.116, 2.713], [2.218, 6.997, 1.97], [8.805, 0.291, 8.991], [7.496, 5.837, 8.945], [6.057, 9.084, 8.0], [5.803, 0.239, 5.439], [6.244, 2.254, 8.309], [10.249, 3.514, 7.843], [5.411, 7.425, 0.405], [0.734, 8.265, 4.681], [9.62, 8.28, 0.231], [1.064, 4.135, 10.94], [10.922, 10.842, 6.402]]}}, "structure_relaxed_by_dft": {"cubic_cell_side_angstrom": 10.923, "positions_angstrom": {"O": [[2.006, 8.971, 2.72], [3.39, 4.168, 9.03], [7.99, 2.313, 9.273], [9.476, 9.889, 7.539], [1.851, 0.684, 2.436], [1.88, 5.17, 4.743], [0.665, 8.861, 6.766], [5.563, 6.289, 9.571], [10.439, 7.795, 9.331], [6.717, 0.128, 8.559], [0.587, 1.519, 4.907], [1.495, 5.098, 1.786], [0.754, 7.717, 0.499], [7.967, 4.728, 10.574], [10.542, 3.648, 1.267], [7.448, 1.837, 1.339], [3.295, 2.682, 4.456], [2.376, 2.539, 10.804], [5.36, 8.879, 2.046], [4.6, 4.972, 6.018], [8.611, 3.689, 6.664], [7.836, 7.133, 10.726], [1.194, 5.743, 9.803], [5.462, 9.115, 10.064], [4.735, 9.584, 6.303], [2.693, 8.31, 5.143], [8.493, 10.109, 1.711], [6.893, 9.772, 3.998], [5.109, 0.559, 1.035], [6.252, 1.308, 3.624], [9.342, 5.715, 8.081], [3.559, 10.37, 8.423], [6.178, 4.268, 8.139], [9.999, 1.317, 2.599], [4.62, 1.804, 9.562], [9.66, 0.999, 0.009], [2.191, 0.081, 6.322], [0.029, 10.056, 1.293], [4.825, 4.008, 2.656], [8.697, 9.615, 10.085], [3.504, 7.003, 0.475], [8.944, 1.62, 4.951], [10.26, 3.636, 4.0], [10.201, 1.437, 7.706], [6.428, 6.097, 1.585], [7.166, 9.772, 6.338], [6.171, 7.601, 4.946], [0.879, 4.187, 6.992], [4.555, 1.339, 6.81], [0.08, 6.573, 5.996], [6.891, 1.815, 6.352], [10.465, 3.449, 9.792], [7.202, 3.706, 4.486], [10.788, 10.016, 4.55], [3.765, 6.707, 3.313], [0.372, 6.919, 3.205], [2.121, 8.201, 9.062], [8.876, 8.034, 5.346], [8.231, 4.337, 1.979], [2.384, 1.822, 8.275], [4.206, 10.628, 4.086], [2.545, 10.114, 0.361], [4.568, 7.607, 7.709], [9.303, 6.492, 1.57], [2.447, 6.326, 7.132], [7.561, 7.649, 7.907]], "Si": [[3.207, 2.641, 9.436], [1.648, 10.198, 1.69], [7.938, 2.786, 5.555], [7.406, 8.655, 5.121], [1.339, 5.528, 6.222], [3.208, 0.704, 7.442], [7.902, 5.771, 1.002], [9.726, 0.218, 1.449], [10.244, 2.028, 4.043], [1.041, 7.344, 9.841]], "Zr": [[4.572, 8.478, 4.032], [4.331, 5.566, 7.901], [6.552, 3.185, 2.705], [9.674, 7.662, 7.31], [8.848, 2.943, 0.299], [4.238, 10.661, 10.461], [6.542, 10.794, 2.18], [2.561, 0.967, 4.26], [3.795, 4.674, 4.27], [2.844, 8.582, 7.201], [10.471, 5.105, 2.702], [2.223, 6.992, 1.953], [8.783, 0.291, 8.962], [7.451, 5.784, 8.886], [6.045, 9.032, 7.973], [5.811, 0.24, 5.411], [6.232, 2.233, 8.27], [10.184, 3.543, 7.839], [5.411, 7.403, 0.425], [0.704, 8.248, 4.662], [9.549, 8.287, 0.28], [1.133, 4.102, 10.915], [10.88, 10.837, 6.379]]}}, "run_times": ["melt and quench on the learned potential PET-MAD-S 1.6 (with VASP's single points, to correct its pressure), 6 runs (99 to 102 atoms): 3,998 to 4,612 s each on 4 vCPUs (AMD EPYC).", "r²SCAN+rVV10 relaxation in VASP, 6 runs (99 to 102 atoms): 288 to 1,504 s each on 16 vCPUs (AMD EPYC, Intel Xeon).", "r²SCAN response to a field in VASP, 4 runs (99 to 102 atoms): 1,704 to 2,581 s each on 16 vCPUs (AMD EPYC).", "r²SCAN+rVV10 force constants in VASP, 4 runs (99 to 102 atoms): 571 to 678 s each on 16 vCPUs (AMD EPYC).", "r²SCAN+rVV10 elastic constants in VASP, 6 runs (99 to 102 atoms): 639 to 1,231 s each on 16 vCPUs (AMD EPYC, Intel Xeon).", "HSE06 levels in VASP, 4 runs (99 to 102 atoms): 125 to 313 s each on 16 vCPUs (AMD EPYC, Intel Xeon).", "r²SCAN optical spectrum in VASP, 4 runs (99 to 102 atoms): 603 to 833 s each on 16 vCPUs (AMD EPYC)."]}